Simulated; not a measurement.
{"formula": "PbCrPuO6", "space_group": "P-31c", "property": "magnetic ground state among collinear orders", "method": {"name": "r²SCAN+U (U = 1 eV on Cr and 1 eV on Pu)", "program": "dft", "known_error": "On oxides and halides with a U in our tests, it told rightly whether a magnet has a net moment or is an antiferromagnet in 158 of 184, missed measured ordered moments by 0.3 μB on average, and gave an order to 10 of 11 that really have none."}, "notes": ["The moments are spins alone, and a site's is that within a sphere whose radius is about 0.4 of its atom's shortest bond.", "The values with spin–orbit coupling rest on a further run, with no atom moved and the spins started along c. All the others leave it out. A small change in an actinide's spin doesn't show that the coupling matters little.", "The moments on plutonium are the spins alone, without the orbital moment, which opposes the spin and is usually as large or larger. The real moments on plutonium, and their order, may be quite different, or they may vanish.", "In our tests on oxides, the gap in r²SCAN with a U missed measured ones by 0.5 eV on average, and was about as often too wide as too narrow.", "With spin–orbit coupling a gap in r²SCAN+U is usually too narrow, so it needn't be nearer the real one than the gap without."], "caution": "Some of these results are doubtful; see the notes after them.", "structure": {"cell": {"a": 5.284, "c": 10.749}, "sites": [["Pb", "2b", 0, 0, 0], ["Cr", "2c", "1/3", "2/3", 0.25], ["Pu", "2d", "2/3", "1/3", 0.25], ["O", "12i", 0.0062, 0.3712, 0.1492]], "relaxed_in": "r²SCAN+U (U = 1 eV on Cr and 1 eV on Pu)", "starting_structure": "a calculated one from the Alexandria database"}, "values": {"magnetic_order": "ferromagnetic", "kind_of_order_is_decided_in_this_method": false, "net_moment_μB_per_formula_unit": 4.0, "magnetisation_T": 0.36, "site_moments_μB": {"Cr": 2.29, "Pu": 1.64, "O": -0.12}, "with_spin_orbit": {"sizes_of_spin_moments_μB": {"Cr": 2.3, "Pu": 1.45}, "net_spin_moment_μB_per_formula_unit": 3.94}, "without_it_on_the_same_k_points": {"sizes_of_spin_moments_μB": {"Cr": 2.29, "Pu": 1.64}, "net_spin_moment_μB_per_formula_unit": 4.0}, "list_of_orders": [{"order": "parallel spins", "energy_meV_per_magnetic_atom": 0}, {"order": "spins opposed in none of the Cr–Pu pairs at 3.05 Å, half at 5.37 Å and none at 6.10 Å", "energy_meV_per_magnetic_atom": 0.8}, {"order": "spins opposed in none of the Cr–Pu pairs at 3.05 Å, all at 5.37 Å and none at 6.10 Å", "energy_meV_per_magnetic_atom": 1.5}, {"order": "spins opposed in 1/3 of the Cr–Pu pairs at 3.05 Å, none at 5.37 Å and all at 6.10 Å", "energy_meV_per_magnetic_atom": 31}, {"order": "spins opposed in all of the Cr–Pu pairs at 3.05 Å, none at 5.37 Å and all at 6.10 Å (1.0 μB on Pu)", "energy_meV_per_magnetic_atom": 86}, {"order": "Cr opposed to Pu (spins opposed in all of the Cr–Pu pairs at 3.05 Å, all at 5.37 Å and all at 6.10 Å) (1.0 μB on Pu)", "energy_meV_per_magnetic_atom": 87}]}, "ground_state": {"method": "r²SCAN+U", "program": "dft", "energy_above_hull_meV_per_atom": 248}, "notes_on_the_results": {"notes": ["By their coarse meshes of k-points, the list's energies can be several meV off.", "The magnetic order is undecided, since the lowest states are too close to rank with confidence. One of them has opposed spins and no net moment, and the values are for another.", "This is the lowest state found from 16 collinear starts. The list's distances and energies, per Cr or Pu atom, are from rougher runs with fewer k-points, on the structure relaxed from parallel spins. With the full k-points, and relaxed only where that promised a gain, the best other state lies 0.8 meV per Cr or Pu atom higher. The gap depends on the order: in r²SCAN+U and on the same k-points, another state, with opposed spins and no net moment, has a gap that is 0.09 eV wider. In the rougher runs, an opposed order at +1.5 meV per Cr or Pu atom has a gap in r²SCAN+U that is 0.16 eV wider than parallel spins'. The list leaves out further states, from +31 up.", "The electrons with a U may settle in several states, and this is the lowest that a search found in this cell."]}}